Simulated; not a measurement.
{"formula": "Ag2InGaSe4", "space_group": "I-4", "property": "refractive index and optical absorption", "method": {"name": "r²SCAN+rVV10 by independent particles, moved to HSE06's gap, without excitons, local fields, phonons or spin–orbit coupling", "program": "dft", "known_error": "In our tests on 54 crystals with direct gaps over 1.2 eV, it missed the refractive index measured below the gap by 3% on average, while Abbe numbers were about a quarter too high, and absorption near the edge was often only half the measured."}, "notes": ["The onsets share the error of HSE06's gap. In our tests on 80 compounds of Cu or Ag, HSE06 missed the measured gap by 0.35 eV on average, and was usually too narrow.", "The remaining notes are on the crystal's structure and ground state.", "r²SCAN+rVV10 puts Cu's and Ag's filled d levels too high, so such a compound's gap is typically 0.6 to 1.1 eV too narrow, and can close."], "caution": "Some of these results are doubtful; see the notes after them.", "structure": {"cell": {"a": 6.051, "c": 11.37}, "sites": [["Ag", "2a", 0, 0, 0], ["Ag", "2c", 0, 0.5, 0.25], ["In", "2b", 0, 0, 0.5], ["Ga", "2d", 0, 0.5, 0.75], ["Se", "8g", 0.2316, 0.2642, 0.6312]], "relaxed_in": "r²SCAN+rVV10", "starting_structure": "a calculated one from the Materials Project"}, "values": {"refractive_index_at_long_wavelengths": 2.72, "electronic_permittivity": 7.38, "refractive_index_at_589_nm": 2.94, "refractive_index_at_589_nm_by_polarisation": {"across c": 2.98, "along c": 2.86}, "birefringence_at_long_wavelengths": 0.023, "birefringence_at_589_nm": 0.113, "abbe_number": null, "onset_of_direct_absorption_at_1_per_μm_eV": 1.32, "onset_above_band_gap_eV": 0.13, "onset_of_direct_absorption_at_10_per_μm_eV": 2.53, "direct_absorption_at_589_nm_per_μm": 6.6, "efficiency_of_an_ideal_solar_cell_0.5_μm_thick_by_direct_absorption_percent": 30.0}, "ground_state": {"method": "r²SCAN+rVV10", "program": "dft", "energy_above_hull_meV_per_atom": 1, "magnetic_order": "none"}, "notes_on_the_results": {"notes": ["Every transition is moved up by 0.58 eV, which makes the least direct gap 1.18 eV, as in HSE06. That is also its band gap.", "The transition across r²SCAN+rVV10's least direct gap, at Γ, is allowed: its Kane energy 2|p|²/m is 2.5 eV, as a mean over polarisations (0.00 across c and 7.4 along c).", "Some polarisation reaches 1 per μm at 1.20 eV, and at 1.40 eV all of them do, a spread of 0.19 eV. By axis, it is first reached at 1.40 eV across c and 1.20 eV along c.", "Up to 8 eV, the mean ε₂, smoothed, has peaks of 6.5 at 3.2 eV, 5.9 at 4.0 eV, 8.4 at 5.6 eV and 8.4 at 7.1 eV.", "Light of 589 nm lies above the direct gap, so the index there is the real part of a complex one, which we haven't tested and which can change fast with the wavelength. The mean index rises by 0.1042 from 656 to 486 nm, for an Abbe number of 18.6, which doesn't count, since the crystal absorbs at or near those wavelengths.", "Sunlight (AM1.5G) offers 40.8 mA/cm² above the band gap of 1.18 eV, of which a film 500 nm thick on a mirror, with no reflection at its front, absorbs 36.7. With only the radiative loss of a perfect absorber with that gap, a film's efficiency would be 30.0%."]}, "run_times": {"this_property": ["HSE06 single point (8 atoms, 75 k-points): 27 s on 16 vCPUs (AMD EPYC).", "r²SCAN+rVV10 single point with independent-particle optics, 2 runs (8 atoms, 144 k-points): 36 s (1 k-point for the optics, 13 empty bands) and 3.5 min (39 empty bands) on 4 vCPUs (AMD EPYC).", "Together these used 24 vCPU-minutes."]}}